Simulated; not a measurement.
{"formula": "Sm2Ni3Si5", "space_group": "Ibam", "property": "relaxed structure and formation energy", "method": {"name": "r²SCAN", "program": "our DFT code", "known_error": "On compounds of trivalent lanthanides with 4f in the core in our tests, it missed measured volumes by 1.5% and five formation enthalpies by 0.1 eV per atom on average. Its competing phases and elements may have used any of our builds. Put on one zero, their energies agreed within 0.13 meV per atom in nine of ten, but about one magnetic run in fifty ended in another state."}, "notes": ["A learned potential took the relaxation's first steps, and DFT finished it. No distortion of lower symmetry was looked for, except any that an order of spins or orbitals brings, so the crystal may be unstable against one.", "The hull is built from a list of measured and predicted phases of these elements, in the same method. Most of those were relaxed by a learned potential and then loosely by DFT, which in a few left the potential's cell as it was.", "The states at the Fermi level are averaged over about 0.1 eV.", "A label such as Ni1 counts that element's sites, in the structure's order.", "Our list of phases has no other structure of this formula, so none was compared.", "Sm is calculated as trivalent, with its 4f electrons held in the core, so their moment and levels are left out. Its PAW file is pslibrary's, regenerated with an added f projector that was set by agreement with VASP.", "Holding 4f in the core leaves false steps in formation energy from one lanthanide to the next. The energy above the hull mostly cancels these steps. A frozen 4f shell overstates the lanthanides' contraction."], "structure": {"cell": {"a": 9.586, "b": 11.21, "c": 5.695}, "sites": [["Sm", "8j", 0.2382, 0.3697, 0], ["Ni", "4a", 0, 0, 0.25], ["Ni", "8j", 0.1122, 0.6328, 0], ["Si", "4b", 0.5, 0, 0.25], ["Si", "8g", 0, 0.2373, 0.25], ["Si", "8j", 0.1479, 0.1086, 0]], "relaxed_in": "r²SCAN", "before_relaxation": {"source": "a calculated one from the Materials Project", "space_group": "Ibam", "cell": {"a": 9.617, "b": 11.293, "c": 5.707}, "sites": [["Sm", "8j", 0.2372, 0.3689, 0], ["Ni", "4a", 0, 0, 0.25], ["Ni", "8j", 0.1112, 0.633, 0], ["Si", "4b", 0.5, 0, 0.25], ["Si", "8g", 0, 0.2353, 0.25], ["Si", "8j", 0.1499, 0.1076, 0]]}}, "values": {"formation_energy_eV_per_atom": -0.81, "energy_above_hull_meV_per_atom": 0, "band_gap_eV": 0.0, "states_at_fermi_level_per_eV_per_atom": 0.24, "unenhanced_sommerfeld_coefficient_mJ_per_K2_per_mol_of_atoms": 0.56, "density_g_per_cm3": 6.7, "volume_Å3_per_atom": 15.3, "magnetic_order_without_4f_moments": "none", "dimensions_of_bonding": 3, "is_polar": false, "nearest_neighbours_Å": {"Ni–Si": 2.3, "Sm–Si": 2.89}, "neighbours": {"Sm": "10 Si at 2.89 to 3.12 Å and 6 Ni at 3.02 to 3.23 Å", "Ni1": "6 Si (4 at 2.35 and 2 at 2.66 Å), 2 Ni at 2.85 Å and 4 Sm at 3.23 Å", "Ni2": "5 Si (2 at 2.30 and 3 at 2.32 Å) and 4 Sm (1 at 3.02, 2 at 3.09 and 1 at 3.19 Å)", "Si1": "4 Ni at 2.32 Å, 4 Si (2 at 2.85 and 2 at 2.95 Å) and 4 Sm at 3.06 Å", "Si2": "3 Ni (2 at 2.30 and 1 at 2.66 Å), 2 Si at 2.47 Å and 4 Sm (2 at 3.07 and 2 at 3.12 Å) [3 more Si at 2.85 to 2.95 Å]", "Si3": "3 Ni (1 at 2.32 and 2 at 2.35 Å), 2 Si at 2.47 Å and 4 Sm (1 at 2.89, 1 at 3.05 and 2 at 3.06 Å)"}, "shortest_distances_of_other_pairs_Å": {"Sm–Sm": 3.92}, "lowest_mixture_of_other_formulas": [{"formula": "Sm2Ni3Si6", "space_group": "Cmmm", "share_of_atoms": 0.55, "formation_energy_eV_per_atom": -0.752, "structure_is_by_analogy": true}, {"formula": "SmNi2Si2", "space_group": "I4/mmm", "share_of_atoms": 0.25, "formation_energy_eV_per_atom": -0.857, "structure_is_from": "the Materials Project"}, {"formula": "SmNiSi2", "space_group": "Cmcm", "share_of_atoms": 0.2, "formation_energy_eV_per_atom": -0.878, "structure_is_from": "the Materials Project"}], "energy_above_that_mixture_meV_per_atom": -7}, "measured": ["The measured magnetic order of its Sm atoms is antiferromagnetic (quoted by Gupta et al., arXiv:1302.4226, 2013). The calculation holds the 4f electrons of Sm in the core, and so leaves out their moments.", "A real order can be non-collinear, or repeat over a longer distance than any of the few arrangements that are calculated."], "notes_on_the_results": {"notes": ["The formation energy is relative to rhombohedral Sm, ferromagnetic fcc Ni and diamond Si.", "The relaxed crystal is itself among the listed phases, one from the Materials Project, and the Materials Project or the COD lists a sample in its space group.", "No lower state came from starting with parallel spins.", "Its electrons could fill whole bands, but these overlap the next by at least 0.77 eV."]}, "run_times": {"relaxation_and_ground_state": ["The learned potential PET-OMat, first guess at the structure, which DFT may not use (20 atoms): 8 s on 4 vCPUs (AMD EPYC).", "Our DFT code, r²SCAN single point, 2 runs (20 atoms): 16 s (96 k-points, light settings) and 22 s (32 k-points, spin-polarised) on 4 vCPUs (AMD EPYC).", "Our DFT code, r²SCAN single point, 3 runs (20 atoms): from 10 s (96 k-points, spin-polarised, light settings) to 19 s (360 k-points) on 16 vCPUs (AMD EPYC), summing to 40 s.", "Our DFT code, r²SCAN relaxation (20 atoms, 144 k-points, 5 steps): 17 s on 16 vCPUs (AMD EPYC).", "Our DFT code, r²SCAN single point with band energies, 4 runs (20 atoms, 144 k-points): from 13 s (bands at 41 k-points) to 52 s (bands at 427 k-points) on 16 vCPUs (AMD EPYC), summing to 1.8 min.", "Together these used 46 vCPU-minutes."]}}